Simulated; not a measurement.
{"formula": "Cu8Fe2O5(PO4)4", "space_group": "C2", "property": "relaxed structure and formation energy", "method": {"name": "r²SCAN+U (U = 2.5 eV on Fe)", "program": "dft", "known_error": "On oxides and halides with a U in our tests, it missed measured formation enthalpies by 0.03 eV per atom and volumes by 1% on average. Its competing phases and elements may have used any of our builds. Put on one zero, their energies agreed within 0.13 meV per atom in nine of ten, but about one magnetic run in fifty ended in another state."}, "notes": ["A learned potential took the relaxation's first steps, and DFT finished it. No distortion of lower symmetry was looked for, except any that an order of spins or orbitals brings, so the crystal may be unstable against one.", "The hull is built from a list of measured and predicted phases of these elements, in the same method. Most of those were relaxed by a learned potential and then loosely by DFT, which in a few left the potential's cell as it was.", "The energies of the metals with a U, and of O₂, F₂ and Cl₂, each have a shift that is fitted to measured formation enthalpies.", "A label such as Cu1 counts that element's sites, in the structure's order.", "The formation energy is relative to fcc Cu, Fe's fitted energy, black P (measured enthalpies usually start from red P or else from white P, which lies higher) and O₂'s fitted energy.", "r²SCAN binds monovalent Cu in oxides too weakly against divalent Cu and the metal, by about 0.1 eV for each Cu atom in our test against measurement. So it makes Cu₂O unstable against CuO and Cu, though the real one is stable.", "Its gap is called direct or indirect in the zone of the magnetic cell, which is twice as large as the crystal's primitive cell and folds its bands.", "r²SCAN+U can choose the wrong magnetic order, or give one to a crystal that really has none."], "caution": "Some of these results are doubtful; see the notes after them.", "structure": {"cell": {"a": 15.93, "b": 5.977, "c": 9.55, "beta": 114.24}, "sites": [["Cu", "4c", 0.0309, 0, 0.8191], ["Cu", "4c", 0.1104, 0.2522, 0.4439], ["Cu", "4c", 0.1202, 0.7626, 0.4492], ["Cu", "4c", 0.127, 0.9886, 0.1303], ["Fe", "4c", 0.2466, 0.2615, 0.0002], ["P", "4c", 0.0832, 0.5185, 0.7083], ["P", "4c", 0.2287, 0.5168, 0.2775], ["O", "2a", 0, 0.0693, 0], ["O", "4c", 0.025, 0.3094, 0.6883], ["O", "4c", 0.0299, 0.7372, 0.684], ["O", "4c", 0.0996, 0.0052, 0.3056], ["O", "4c", 0.1262, 0.51, 0.5873], ["O", "4c", 0.1566, 0.5164, 0.3438], ["O", "4c", 0.1595, 0.0069, 0.9494], ["O", "4c", 0.1604, 0.5159, 0.8758], ["O", "4c", 0.1715, 0.0154, 0.5977], ["O", "4c", 0.2155, 0.309, 0.177], ["O", "4c", 0.2176, 0.7302, 0.18]], "relaxed_in": "r²SCAN+U (U = 2.5 eV on Fe)", "before_relaxation": {"source": "a calculated one from the Materials Project", "space_group": "C2/m", "cell": {"a": 16.17, "b": 6.047, "c": 9.638, "beta": 114.14}, "sites": [["Cu", "4i", 0.032, 0, 0.8151], ["Cu", "4i", 0.13, 0, 0.1357], ["Cu", "8j", 0.1164, 0.2432, 0.4506], ["Fe", "4e", 0.25, 0.25, 0], ["P", "4i", 0.2703, 0, 0.7208], ["P", "4i", 0.4184, 0, 0.2879], ["O", "2a", 0, 0, 0], ["O", "4i", 0.1, 0, 0.3075], ["O", "4i", 0.1609, 0, 0.9491], ["O", "4i", 0.1684, 0, 0.6045], ["O", "4i", 0.3355, 0, 0.6425], ["O", "4i", 0.3397, 0, 0.1231], ["O", "4i", 0.3779, 0, 0.411], ["O", "8j", 0.0254, 0.2875, 0.6924], ["O", "8j", 0.2146, 0.2908, 0.178]]}}, "values": {"formation_energy_eV_per_atom": -1.63, "energy_above_hull_meV_per_atom": 24, "band_gap_eV": 0.93, "gap_is_direct": false, "least_direct_gap_eV": 0.97, "density_g_per_cm3": 4.33, "volume_Å3_per_atom": 11.84, "magnetic_order": "antiferromagnetic", "kind_of_order_is_decided_in_this_method": true, "net_moment_μB_per_formula_unit": 0.0, "dimensions_of_bonding": 3, "is_polar": true, "nearest_neighbours_Å": {"P–O": 1.52, "Cu–O": 1.9, "Fe–O": 1.97}, "neighbours": {"Cu1, Cu2 and Cu3": "5 O at 1.91 to 2.21 Å", "Cu4": "5 O (4 at 1.90 to 2.03 and 1 at 2.31 Å)", "Fe": "6 O at 1.97 to 2.08 Å [FeO₆ octahedron, angles 80 to 101°]", "P1 and P2": "4 O at 1.52 to 1.57 Å", "O1": "4 Cu (2 at 1.95 and 2 at 2.02 Å)", "O2, O3, O5, O6 and O9": "1 P at 1.52 to 1.57 Å and 2 Cu at 1.98 to 2.21 Å", "O4": "4 Cu (1 at 1.90, 2 at 1.93 and 1 at 1.94 Å)", "O7": "2 Cu at 1.91 and 2.00 Å and 2 Fe at 1.98 and 2.01 Å", "O8": "1 P at 1.57 Å and 2 Fe at 2.07 and 2.08 Å", "O10": "1 P at 1.53 Å, 1 Fe at 1.97 Å (P–O–Fe 130°) and 1 Cu at 2.31 Å", "O11": "1 P at 1.55 Å, 1 Fe at 2.03 Å and 1 Cu at 2.03 Å"}, "shortest_distances_of_other_pairs_Å": {"Cu–Cu": 2.73, "Fe–Fe": 2.99, "Cu–Fe": 3.08}, "lowest_mixture_of_other_formulas": [{"formula": "CuFeO(PO4)", "space_group": "Pnma", "share_of_atoms": 0.457, "formation_energy_eV_per_atom": -1.872, "structure_is_from": "the Materials Project"}, {"formula": "Cu3(PO4)2", "space_group": "P-1", "share_of_atoms": 0.371, "formation_energy_eV_per_atom": -1.758, "structure_is_from": "the Materials Project"}, {"formula": "CuO", "space_group": "C2/c", "share_of_atoms": 0.171, "formation_energy_eV_per_atom": -0.845, "structure_is_from": "the Materials Project"}], "energy_above_that_mixture_meV_per_atom": 24}, "notes_on_the_results": {"notes": ["The crystal's relaxation began in space group C2/m with 35 atoms in the primitive cell, and didn't keep that symmetry.", "Through its 5 O, Cu1 shares edges with 4 Cu, and corners with 1 Cu (Cu–O–Cu 156°), 2 Fe and 2 P. Through their 5 O, Cu2 and Cu3 each share edges with 3 Cu, and corners with 1 Cu (Cu–O–Cu 124 to 131°) and 4 P. Through its 5 O, Cu4 shares edges with 2 Cu and 2 Fe, and corners with 3 Cu (Cu–O–Cu 124 to 151°) and 2 P. Through its 6 O, Fe shares edges with 2 Cu and 2 Fe, and corners with 2 Cu and 4 P. Through its 4 O, each P shares corners with 6 Cu and 2 Fe.", "No other structure of this formula was found to lie lower.", "Occupations of the d shells' natural orbitals, out of 1 for each spin, with U = 2.5 eV on Fe: Fe, majority 1.00 × 3, 0.99 × 2 and minority 0.28, 0.22, 0.09 × 2, 0.07.", "The crystal has moments on Cu, which has no U, and in our tests on such compounds the gap in r²SCAN+U was typically a third of HSE06's."]}, "run_times": {"relaxation_and_ground_state": ["The learned potential PET-OMat, first guess at the structure, which DFT may not use (35 atoms): 11 s on 4 vCPUs (Intel Xeon).", "r²SCAN+U single point, 86 runs: from 9 s (35 atoms, 72 k-points, light settings) to 2.5 min (70 atoms, 64 k-points, spin-polarised) on 16 vCPUs, summing to 81 min.", "r²SCAN+U search for the lowest filling of the orbitals, 2 runs (35 atoms, 9 k-points, spin-polarised, light settings): 2.2 to 2.6 min each on 4 vCPUs (AMD EPYC).", "r²SCAN+U relaxation, 9 runs (spin-polarised): from 38 s (35 atoms, 45 k-points, 7 steps) to 2.5 min (35 atoms, 45 k-points, 9 steps) on 16 vCPUs (AMD EPYC), summing to 13 min.", "r²SCAN+U single point, 17 runs (35 atoms, 72 k-points, spin-polarised, light settings): 73 s to 2.8 min each on 16 vCPUs (AMD EPYC), summing to 34 min.", "r²SCAN+U single point with band energies, 2 runs (70 atoms, 64 k-points, spin-polarised): 3.9 min (bands at 21 k-points) and 5.9 min (bands at 68 k-points) on 16 vCPUs (AMD EPYC).", "Together these used 37 vCPU-hours."]}}